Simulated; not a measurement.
{"property": "migration barrier, by several methods", "host": "Si2N2O", "host_structure": "orthorhombic", "defect": "interstitial Ag", "charge": 1, "unpaired_electrons": 0, "definition": "The highest point of the lowest path that was found on which the guest can travel without end in at least one direction, counted from the defect's lowest form (a form is a relaxed local minimum), at a fixed charge and spin. As for diffusion in equilibrium, the path needn't pass through that form, though a guest that starts there has to get out of it first. The guest may take a host atom's site while that atom stays beside it (within 3.3 Å for the lowest form, unless the path has a lower one, and about 4.7 Å on the way, or 0.3 Å more in the larger cell). It leaves out the energy to form the defect, and any trapping at others. That path is r²SCAN's, for travel along [0 0 1]. A rough first look in r²SCAN tried the charges +2, +1 and 0, and set aside +2, for which it had no lowest form that held its carriers. This one was taken as the lowest of the rest over part of the gap. It needn't be the stable one at a given Fermi level.", "in_every_method": "The structures are r²SCAN's, in fixed supercells on the host's r²SCAN lattice, and the other methods' values are at those. A method shares the doubts of those that it builds on. There is no zero-point, thermal or spin–orbit term, and the two functionals have no added dispersion term. The values are for supercells with no spin polarisation, and a state with opposite moments on two parts of the defect can be lower. A charged cell has a uniform background, and no correction, which would nearly cancel in a barrier.", "check_against_measurements": "The only measured barriers of interstitials in oxides were of H, Li and He in TiO₂, SnO₂ and In₂O₃. The methods agreed far better with each other than with those. The search can miss a lower form or path, which no later method would mend, and a measured barrier can include trapping or be along a harder direction.", "methods": [{"method": "r²SCAN", "program": "dft", "how": "Plane-wave PAW DFT, on the host's r²SCAN lattice, with the supercell fixed and all atoms free. Forms were relaxed from many starts and joined by climbing-image elastic bands, in r²SCAN at 420 eV, in 80 sites with one mean-value k-point. The search then went on from its low forms and hops in 240 sites with the Γ point. In all it took 68 relaxations and 14 bands in r²SCAN. r²SCAN's barrier is from single points on the deciding structures, at 520 eV with one mean-value k-point. Those runs were made earlier, and aren't among the times below.", "known_error": "It missed 5 measured barriers in oxides by 0.42 eV on average (at worst 1.16 too low).", "barrier_eV": 0.66}, {"method": "HSE06", "program": "dft", "how": "r²SCAN's value, plus the change from r²SCAN to HSE06 in self-consistent single points, in 80 sites at 520 eV with one mean-value k-point.", "known_error": "It missed 5 measured barriers in oxides by 0.44 eV on average (at worst 1.17 too low).", "barrier_eV": 0.64}, {"method": "RPA+ on r²SCAN's orbitals", "program": "dft", "how": "r²SCAN's value, plus the change from r²SCAN to exact exchange with random-phase correlation and a local short-range correction, evaluated once on r²SCAN's orbitals. That is for the whole cell of 80 sites at 500 eV, without the cores' correlation, at the one k-point (½, ½, 0).", "known_error": "It missed 5 measured barriers in oxides by 0.47 eV on average (at worst 1.16 too low). Another k-point moved its change by up to 0.24 eV in a test with a small gap, and by 0.03 or less in four others.", "barrier_eV": 0.72, "each_run_with_its_scf": ["8.8 minutes on 32 vCPUs, with 16 GiB", "7.9 minutes on 32 vCPUs, with 16 GiB"]}, {"method": "RPA+ on HSE06's orbitals", "program": "dft", "how": "HSE06's value, plus the change from HSE06 to exact exchange with random-phase correlation and a local short-range correction, evaluated once on HSE06's orbitals. That is for the whole cell of 80 sites at 500 eV, without the cores' correlation, at the one k-point (½, ½, 0).", "known_error": "It missed 5 measured barriers in oxides by 0.47 eV on average (at worst 1.16 too low). Other k-points moved its change by up to 0.05 eV in five hops in Si and Ge.", "barrier_eV": 0.72, "each_run_with_its_scf": ["11.3 minutes on 32 vCPUs, with 25 GiB", "12.9 minutes on 32 vCPUs, with 25 GiB"]}, {"method": "CCSD(T) embedded in RPA+", "program": "dft", "how": "The value in RPA+ on HSE06's orbitals, plus the change when coupled cluster with singles, doubles and perturbative triples replaces it for 50 electrons on and around 1 Ag, 2 O and 2 N, in the same cell and at the same k-point. It keeps about 8 to 11 virtual natural orbitals for each occupied one, with an MP2 correction for more. The rest of the crystal stays in RPA+.", "known_error": "It missed 5 measured barriers in oxides by 0.46 eV on average (at worst 1.13 too low). A larger region or more virtual orbitals moved it by up to 0.03 eV in five simple closed-shell hops.", "barrier_eV": 0.75, "each_run_with_its_scf_and_rpa": ["27.4 minutes on 32 vCPUs, with 28 GiB", "27.5 minutes on 32 vCPUs, with 29 GiB"]}], "warnings_in_those_runs": {"correlation_precision": "With these settings, the correlated method runs partly below double precision."}, "structures": {"about": "r²SCAN's places in the smaller cell, in Å, of the atoms near the change, at the minimum and then at the saddle, where like atoms are paired by nearness. The saddle needn't lie beside the minimum, so the arrows needn't show a single hop, and an atom's periodic image may be nearer to the guest than the place that is shown. A star marks CCSD(T)'s region.", "unit_cell_ang": [[8.884, 0.0, 0.0], [0.0, 5.501, 0.0], [0.0, 0.0, 4.856]], "supercell_ang": [[8.884, -5.501, 0.0], [8.884, 5.501, 0.0], [0.0, -5.501, 9.712]], "atoms": ["Ag* 0.00 0.00 0.00 → 0.00 0.76 1.16", "O* 0.00 -0.89 2.27 → 0.00 -1.08 2.36", "O* 0.00 2.31 -0.18 → 0.00 2.45 -0.26", "N* -1.93 -1.35 -0.69 → -1.91 -1.36 -0.68", "N* 1.93 -1.35 -0.68 → 1.91 -1.36 -0.68", "N -2.49 0.02 1.74 → -2.42 0.02 1.74", "N 2.49 0.02 1.74 → 2.42 0.02 1.74", "O 0.00 -0.90 -2.61 → 0.00 -0.88 -2.62", "Si -1.60 2.66 0.07 → -1.62 2.69 0.03", "Si 1.60 2.66 0.07 → 1.62 2.69 0.03", "N 1.95 2.78 1.74 → 1.92 2.77 1.73", "N -1.94 2.77 1.74 → -1.92 2.77 1.73", "Si -2.90 -0.12 0.07 → -2.84 -0.13 0.06", "Si 2.91 -0.12 0.07 → 2.85 -0.13 0.06", "N -2.50 1.39 -0.68 → -2.48 1.39 -0.69", "N 2.50 1.39 -0.68 → 2.48 1.39 -0.69", "Si 1.59 -1.23 2.52 → 1.62 -1.30 2.54", "Si -1.59 -1.23 2.52 → -1.62 -1.30 2.54", "Si 1.59 -1.23 -2.39 → 1.57 -1.22 -2.36", "Si -1.58 -1.23 -2.39 → -1.56 -1.22 -2.36", "O 0.00 -3.19 -0.18 → 0.00 -3.23 -0.13", "Si 2.88 1.54 2.50 → 2.85 1.53 2.50", "Si -2.87 1.54 2.50 → -2.85 1.53 2.50", "Si 1.58 -2.89 0.07 → 1.58 -2.89 0.07", "Si -1.58 -2.89 0.07 → -1.58 -2.89 0.07"]}, "run_times": ["r²SCAN single point, in the DFT code, 2 runs (81 atoms): 9 s each on 16 vCPUs (AMD EPYC).", "HSE06 single point, in the DFT code, 2 runs (81 atoms): 30 to 32 s each on 16 vCPUs (AMD EPYC).", "RPA+ single point on r²SCAN's orbitals, in the DFT code, 2 runs (81 atoms): 478 to 529 s each on 32 vCPUs (AMD EPYC).", "RPA+ single point on HSE06's orbitals, in the DFT code, 2 runs (81 atoms): 683 to 774 s each on 32 vCPUs (AMD EPYC).", "CCSD(T) within RPA+ single point on HSE06's orbitals, in the DFT code, 2 runs (81 atoms): 1,647 to 1,652 s each on 32 vCPUs (AMD EPYC)."]}